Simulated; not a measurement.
{"formula": "Ca2NiCoO6", "space_group": "I4/m", "property": "plasma frequency and Fermi velocity", "method": {"name": "r²SCAN+U (U = 2.4 eV on Ni and 2.3 eV on Co)", "program": "The DFT code and BoltzTraP2 26.3.1", "known_error": "In our tests on 28 metals, its plasma frequencies missed the measured ones by 13% in the median and were mostly too high, most of all in the magnets Fe and FeSn, at 1.7 and 2.6 times the measured."}, "notes": ["BoltzTraP2 interpolated the bands from 270 irreducible k-points. The sums over the Fermi surface are at 300 K, without spin–orbit coupling. The plasma frequency is Drude's, unscreened. All electrons are taken to have one mean free path λ, which isn't calculated. Correlations that make electrons heavier are left out.", "These figures depend on the U, and this method can leave a real Mott insulator metallic.", "These are the figures of the magnetic order that is given, and can change much with that order.", "The remaining notes are on the crystal's structure and ground state.", "r²SCAN+U can choose the wrong magnetic order, or give one to a crystal that really has none."], "caution": "The crystal's structure or ground state is in some doubt; see the notes after the results.", "structure": {"cell": {"a": 5.24, "c": 7.568}, "sites": [["Ca", "4d", 0, 0.5, 0.25], ["Ni", "2a", 0, 0, 0], ["Co", "2b", 0, 0, 0.5], ["O", "4e", 0, 0, 0.2584], ["O", "8h", 0.1883, 0.3072, 0]], "relaxed_in": "r²SCAN+U (U = 2.4 eV on Ni and 2.3 eV on Co)", "starting_structure": "a calculated one from the Alexandria database"}, "values": {"plasma_frequency_eV": 2.4, "rms_fermi_velocity_1e5_m_per_s": 3.62, "resistivity_times_mean_free_path_1e-16_ohm_m2": 34.0, "lowest_plasma_frequency_eV": 1.72, "highest_plasma_frequency_eV": 3.37, "resistivity_times_mean_free_path_along_best_axis_1e-16_ohm_m2": 20.7, "resistivity_times_mean_free_path_along_worst_axis_1e-16_ohm_m2": 50.2, "spin_polarisation_of_current_percent": 100}, "ground_state": {"method": "r²SCAN+U", "program": "dft", "energy_above_hull_meV_per_atom": 114, "magnetic_order": "ferromagnetic"}, "notes_on_the_results": {"notes": ["The plasma frequency is 1.72 eV in the ab plane and 3.37 along c, with a root mean square of 2.40.", "The resistivity times λ is 50.2 × 10⁻¹⁶ Ω m² in the ab plane and 20.7 along c, with a harmonic mean of 34.0.", "The mean plasma frequency is 2.40 eV for the majority spin and 0.01 eV for the minority spin, which add in squares. In these sums the two spins have 0.18 and 0.00 states per eV and atom. With one relaxation time, the current's spin polarisation is 100%, in favour of the majority spin.", "The remaining notes are on the crystal's structure and ground state.", "The Ni and Co ions lie on a symmetry axis and, by a rough count from the net moment, may have their d level partly filled, and no run started from a Jahn–Teller distortion that alternates from ion to ion. So r²SCAN+U could have missed a gap that needs such a distortion, or an order of the orbitals or charges.", "The crystal comes out as a metal with its U, which suits insulators: a U favours moments, and an order of charges or orbitals that would open a gap can be missed."]}, "run_times": {"this_property": ["r²SCAN+U single point with band energies, 3 runs (10 atoms, 10×10×10 k-mesh, spin-polarised): from 14 s (bands at 105 k-points) to 31 s (bands at 320 k-points) on 16 vCPUs (AMD EPYC), summing to 66 s.", "BoltzTraP2, band interpolation and Boltzmann transport, 2 runs (10 atoms, 7 bands): 6 s (105 irreducible k-points) and 7 s (270 irreducible k-points) on 4 vCPUs (AMD EPYC).", "Together these used 18 vCPU-minutes."]}}